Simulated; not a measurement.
{"formula": "Na2Cu2MnSe4", "space_group": "C2/m", "property": "magnetocrystalline anisotropy and orbital moments", "method": {"name": "r²SCAN with spin–orbit coupling, in the projected form, by second variation, summed by tetrahedra", "program": "dft", "known_error": "On 20 ferromagnetic metals in our tests, given their measured structures and orders, it had the measured easy direction for 16 and the anisotropy constant within a factor of two for 10, but another order can reverse its sign. r²SCAN has no unique form for spins that can tilt. On 60 random magnets with small cells, in the DFT code but with smearing, older PAW data and coarser k-meshes, the spin–orbit part in its multicollinear form, which we trust less, differed from the projected form's by a median of 21%, and had the other sign for 6. In the projected form, second variation came within 10% of self-consistent runs for 56 of the 58 of those that had both."}, "notes": ["The anisotropy field is 2K/M, the magnetic hardness is √(K/μ₀M²), and the bound on the energy product is for a coercivity as large as that field.", "The anisotropy is for 0 K, and includes the dipolar energy. We haven't tested the orbital moments against measurements.", "An element's sites are numbered as they come in the structure.", "The remaining notes are on the crystal's structure and ground state.", "A non-collinear magnetic order, of which none was calculated, may be lower.", "r²SCAN can give a metal moments that are too large, or that the real one lacks, and can choose the wrong order."], "caution": "The crystal's structure or ground state is in some doubt; see the notes after the results.", "structure": {"cell": {"a": 14.597, "b": 3.752, "c": 7.162, "beta": 111.73}, "sites": [["Na", "4i", 0.1312, 0, 0.5558], ["Cu", "4i", 0.3142, 0, 0.0179], ["Mn", "2a", 0, 0, 0], ["Se", "4i", 0.2043, 0, 0.2061], ["Se", "4i", 0.4862, 0, 0.2364]], "relaxed_in": "r²SCAN", "starting_structure": "a calculated one from the Alexandria database"}, "values": {"anisotropy_constant_MJ_per_m3": 0.56, "anisotropy_energy_meV_per_magnetic_atom": 0.64, "easy_axis": "[0.85 0 1]", "hard_axis": "[−0.13 0 1]", "direction_is_clear_of_the_k_point_error": true, "anisotropy_field_T": 5.9, "magnetic_hardness_parameter": 3.53, "bound_on_the_energy_product_kJ_per_m3": 11, "spin_magnetisation_T": 0.24, "orbital_moments_μB": {"spins along [0.85 0 1]": {"Cu": 0.007, "Mn": 0.024, "Se1": 0.0, "Se2": 0.019}, "spins along b": {"Cu": 0.0, "Mn": 0.016, "Se1": 0.014, "Se2": 0.017}}}, "ground_state": {"method": "r²SCAN", "program": "dft", "energy_above_hull_meV_per_atom": 18, "magnetic_order": "ferromagnetic", "kind_of_order_is_decided_in_this_method": false}, "notes_on_the_results": {"notes": ["Spin–orbit coupling is added to the collinear state by second variation. In r²SCAN the spin moments within atomic spheres are Cu −0.06, Mn 4.01, Se1 −0.03, Se2 −0.10 μB.", "The easiest direction is [0.85 0 1]. Spins along b cost 0.64 meV per magnetic atom more, and along [−0.13 0 1], the hardest, 1.02. The barrier between the first two is K = 0.56 MJ/m³, to within about 0.07 from the k-points and how they are summed.", "In meV per magnetic atom, the energy along b less that along [0.85 0 1] is made of +0.63 from spin–orbit coupling in second variation with smearing, +0.04 from removing the smearing and −0.04 from the dipolar fields between the atoms (without a sample's shape). Half the change in each element's spin–orbit energy is Na +0.00, Cu +0.07, Mn +0.09, Se +0.44. That splits what two elements cause together equally between them, and would add up to the first part if second order were exact.", "Orbital moments are means over a site's atoms, projected on orthogonalised (Löwdin) atomic orbitals, in second variation, and positive where parallel to the atom's spin.", "The dipolar part is summed over the spin density of the run without spin–orbit coupling. It leaves out each atom's field on itself, taking an atom to be all the points that lie nearest to it.", "In its projected form, r²SCAN sees the spin density only along the direction that is being tested, so a tilt of the spins away from that direction has no exchange field.", "The finest k-mesh has 1,920 points. The directions' energies are summed on it by tetrahedra, which have no smearing but converge more slowly with the k-mesh. The density, the spin and orbital moments and the elements' shares have a Gaussian smearing of 0.1 eV. The PAW data and the cutoff, of 528 eV, are the defaults of the DFT code.", "The remaining notes are on the crystal's structure and ground state.", "The magnetic order is undecided, since the lowest states are too close to rank with confidence."]}, "run_times": {"this_property": ["r²SCAN single point (9 atoms, 240 k-points, spin-polarised): 23 s on 8 vCPUs (Intel Xeon).", "NumPy and SciPy, dipolar sum over the spin density: 4 s on 8 vCPUs (Intel Xeon).", "r²SCAN single point with force-theorem magnetic anisotropy, continued from the converged state (9 atoms, 240 k-points, 1,920-point k-mesh for the non-self-consistent bands, spin-polarised): 3.5 min on 8 vCPUs (Intel Xeon).", "Together these used 32 vCPU-minutes."]}}